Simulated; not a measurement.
{"formula": "LuOI", "space_group": "P4/nmm", "property": "lattice thermal conductivity", "of": {"temperature_K": 600}, "method": {"name": "the phonons' Boltzmann equation with three-phonon, four-phonon and isotope scattering, and wave-like tunnelling between branches, on forces from r²SCAN+rVV10", "program": "The DFT code, phono3py 4.13 and FourPhonon 1.3, with our own scripts for the force constants", "known_error": "In our test of r²SCAN+rVV10 near 300 K on 14 crystals of layers or chains, and none of molecules, it was typically a factor of 1.4 from the measured value, and mostly too high."}, "notes": ["The conductivity is a mean over directions, for the perfect lattice as it is at 0 K, whether or not that survives to this temperature.", "The force constants were fitted to the forces in 108 randomly displaced supercells, with Born charges found by perturbation theory with r²SCAN.", "The strongest bonds set the cubic forces' share, which says little of a loosely held atom.", "The carriers' medians are weighted by the heat that each mode carries, and that of the free path needn't be the product of the other two. These medians follow whichever modes still carry the heat, so more scattering can raise them.", "Branches are counted from the lowest at each wavevector.", "The phonons' mesh has 2,023 wavevectors, and a listed mode's share of the heat is that of all its equivalent wavevectors together. The modes nearest Γ also stand for the longer waves that the mesh misses, so their shares, and those of the lowest frequencies, depend on the mesh. The four-phonon rates are sampled at random, so the lifetime and share of a mode that is scattered mostly that way can be far off.", "Tunnelling between branches is in the conductivity, and is left out of the shares of the heat and of the medians.", "Wavevectors q are in the reciprocal axes of the conventional cell.", "The values leave out spin–orbit coupling.", "The remaining notes are on the crystal's structure and ground state.", "The gap in r²SCAN+rVV10 is typically 20 to 30% too narrow, by our tests.", "With spin–orbit coupling a gap in r²SCAN+rVV10 is usually too narrow, so it needn't be nearer the real one than the gap without."], "caution": "Some of these results are doubtful; see the notes after them.", "values": {"conductivity_W_per_m_K": 2.4, "conductivity_by_axis_W_per_m_K": {"a": 3.4, "b": 3.4, "c": null}, "isotopically_pure_conductivity_W_per_m_K": 2.4, "conductivity_in_100_nm_grains_W_per_m_K": 2.0, "frequency_below_which_heat_is_carried_in_100_nm_grains_cm-1": {"50%": 74, "90%": 454}, "percent_of_heat_by_the_lowest_three_branches_in_100_nm_grains": 49, "lattice_thermal_diffusivity_mm2_per_s": 1.3, "isochoric_heat_capacity_MJ_per_m3_K": 1.77, "heat_carriers": {"median_free_path_nm": 3.0, "median_speed_km_per_s": 2.4, "median_lifetime_ps": 1.5, "percent_of_heat_capacity_that_carries_half_the_heat": 7.7}, "frequency_below_which_heat_is_carried_cm-1": {"50%": 62, "90%": 446}, "percent_of_heat_by_frequency_cm-1": {"0 to 100": 68, "100 to 200": 8, "200 to 300": 0, "300 to 400": 6, "400 to 500": 13, "500 to 600": 5}, "percent_of_heat_by_branch": {"1": 12, "2": 19, "3": 24, "4": 4, "5": 3, "6": 3, "7 to 18": 35}, "modes_that_carry_the_most_heat": [{"branch": 3, "at": "q = (1/17, 0, 1/7)", "equivalent_wavevectors": 8, "frequency_cm-1": 23, "speed_km_per_s": 4.0, "lifetime_ps": 28, "percent_of_heat": 3.8}, {"branch": 3, "at": "q = (1/17, 0, 0)", "equivalent_wavevectors": 4, "frequency_cm-1": 22, "speed_km_per_s": 4.2, "lifetime_ps": 39, "percent_of_heat": 3.5}, {"branch": 3, "at": "q = (1/17, 0, 2/7)", "equivalent_wavevectors": 8, "frequency_cm-1": 26, "speed_km_per_s": 3.3, "lifetime_ps": 19, "percent_of_heat": 1.5}, {"branch": 3, "at": "q = (1/17, 1/17, 1/7)", "equivalent_wavevectors": 8, "frequency_cm-1": 30, "speed_km_per_s": 3.6, "lifetime_ps": 14, "percent_of_heat": 1.4}, {"branch": 2, "at": "q = (1/17, 1/17, 1/7)", "equivalent_wavevectors": 8, "frequency_cm-1": 20, "speed_km_per_s": 2.5, "lifetime_ps": 23, "percent_of_heat": 1.1}, {"branch": 3, "at": "q = (1/17, 1/17, 0)", "equivalent_wavevectors": 4, "frequency_cm-1": 29, "speed_km_per_s": 3.7, "lifetime_ps": 17, "percent_of_heat": 1.0}, {"branch": 2, "at": "q = (1/17, 0, 0)", "equivalent_wavevectors": 4, "frequency_cm-1": 12, "speed_km_per_s": 2.2, "lifetime_ps": 41, "percent_of_heat": 1.0}, {"branch": 3, "at": "q = (2/17, 0, 1/7)", "equivalent_wavevectors": 8, "frequency_cm-1": 43, "speed_km_per_s": 3.8, "lifetime_ps": 9.3, "percent_of_heat": 0.9}], "heat_capacity_weighted_anharmonic_linewidth_percent_of_frequency": 4.8, "cubic_forces_at_classical_thermal_displacements_percent_of_harmonic": 21, "four_phonon_percent_of_heat_carrying_phonons_scattering": 18, "tunnelling_percent_of_conductivity": 7}, "structure": {"origin_choice": 2, "cell": {"a": 3.842, "c": 9.159}, "sites": [["Lu", "2c", 0.25, 0.25, 0.116], ["O", "2a", 0.75, 0.25, 0], ["I", "2c", 0.25, 0.25, 0.6788]], "relaxed_in": "r²SCAN+rVV10", "starting_structure": "a measured one from the Crystallography Open Database"}, "ground_state": {"method": "r²SCAN+rVV10", "program": "dft", "energy_above_hull_meV_per_atom": 0, "magnetic_order": "none"}, "notes_on_the_results": {"notes": ["The lowest value by direction isn't settled, since much of it is tunnelling between modes, which this method overestimates across weakly bound layers or chains. So only the highest counts as a value.", "The conductivity would be 26% higher without four-phonon scattering, and 6% lower in the relaxation-time approximation.", "Our own correction for the longest sound waves, which phono3py's mesh samples poorly, gives 6% of the conductivity.", "The grains' walls are taken to scatter every phonon. The conductivity in grains includes 0.16 W/(m K) of tunnelling, which was calculated again with the walls' scattering added to the modes' widths.", "Tunnelling isn't calculated again for the mean values without four-phonon scattering and with one isotope of each element, but is held at 0.16 W/(m K).", "By the fitted force constants, the lowest optical mode at Γ is 53 cm⁻¹, moving the atoms mostly perpendicular to c, with 100% of its kinetic energy on I; and the lowest mode of the waves that double the cell, at Z, is 16 cm⁻¹, moving the atoms mostly perpendicular to c, with 65% of its kinetic energy on Lu and 29% on I. Under 40 cm⁻¹ the fit can be off by tens of cm⁻¹, and can hide a weak instability. A mode can be low because its atoms are heavy, so these shares needn't show which atom is held most loosely.", "At 600 K its phonons are strongly damped. Heat then also shifts their frequencies, which is left out, and can change the value by a third or more.", "A separate calculation of its harmonic spectrum, by frozen waves, found no imaginary mode at its own wavevectors."]}, "run_times": {"this_property": ["Drawing of randomly displaced supercells: 1 s on 4 vCPUs (Intel Xeon).", "r²SCAN+rVV10 single point, 112 runs: from 12 s (18 atoms, 12 k-points) to 33 s (30 atoms, 2×2×2 k-mesh) on 4 vCPUs (AMD EPYC), summing to 38 min.", "r²SCAN DFPT permittivity and Born charges with their ground state (6 atoms, 72 k-points, further k-points of its own for the field's response): 30 s on 4 vCPUs (AMD EPYC).", "phono3py and FourPhonon, phonon Boltzmann transport with three-phonon scattering and randomly sampled four-phonon processes, after a fit of force constants to given forces (6 atoms, 2,023 three-phonon q-points): 3.6 min on 16 vCPUs (Intel Xeon).", "Together these used 3.6 vCPU-hours."]}}